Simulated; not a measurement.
{"formula": "Ti4NbN2", "space_group": "R-3m", "property": "magnetic moments under pressure", "method": {"name": "r²SCAN, from cells of slightly less and more volume with the shape and atoms relaxed, at 0 K", "program": "dft", "known_error": "In our tests of r²SCAN on three strongly magnetic metals, the net moment's fall with pressure was within 12% of the measured one in two of them, but three times too small in YFe₂, and in 29 crystals whose d ln m/d ln V was 1 or more, another meta-GGA found no magnetic order in half, and typically differed by a factor of two in the rest."}, "caution": "Some of these results are doubtful; see the notes after them.", "structure": {"cell": {"a": 2.973, "c": 36.418}, "sites": [["Ti", "6c", 0, 0, 0.1325], ["Ti", "6c", 0, 0, 0.4018], ["Nb", "3a", 0, 0, 0], ["N", "6c", 0, 0, 0.2333]], "relaxed_in": "r²SCAN", "starting_structure": "a calculated one from the Alexandria database"}, "values": {"log_moment_slope_with_log_volume": 1.33, "hydrostatic_bulk_modulus_GPa": 180}, "ground_state": {"method": "r²SCAN", "program": "dft", "energy_above_hull_meV_per_atom": 81, "magnetic_order": "ferromagnetic", "kind_of_order_is_decided_in_this_method": false}, "notes_on_the_results": {"notes": ["With 2% less and more volume (steps of 0.02 in ln V), and the shape and atoms relaxed, in the same magnetic order, the pressure changes by +3.74 and −3.44 GPa, which is a bulk modulus of 180 GPa. Each 1% of volume changes a by 0.31% and c by 0.37%.", "The integral of the spin density's size, which is 0.17 μB per atom, changes by −3.02% when squeezed and by +2.29% when stretched, so d ln m/d ln V is 1.33. The net moment changes by −0.010 and +0.001 μB per formula unit.", "Its elastic constants didn't settle whether the structure is mechanically stable, and these results are for it with its symmetry kept.", "The remaining notes are on the crystal's structure and ground state.", "The magnetic order is undecided, since the lowest states are too close to rank with confidence. DFT often gives a metal weak moments that the real one lacks, so this one's may not be real."]}, "run_times": {"this_property": ["r²SCAN relaxation in a fixed cell, 5 runs (7 atoms, 1,323 k-points, spin-polarised): from 18 s (1 step) to 40 s (3 steps) on 16 vCPUs (Intel Xeon), summing to 2.5 min."]}}